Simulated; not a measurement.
{"formula": "SrIn2Se4", "space_group": "Fddd", "property": "point defect", "of": {"defect": "In vacancy", "site": ["In", "32h", 0.0883, 0.0001, 0.9458]}, "method": {"name": "r²SCAN+rVV10 supercell at one k-point, searched from several starting structures in PBEsol, corrected for its size, and set against HSE06's band edges", "program": "VASP 6.6.1, with our DFT code for the band edges and the permittivity, and pydefect 0.10.1 for the correction", "known_error": "This sort of defect wasn't checked systematically, but donors' levels deeper than 0.1 eV were 0.4 eV from measured ones on average, and anion vacancies' 0.6 eV, and localised holes were up to 0.8 eV too deep; formation energies were 0.5 eV off for Schottky and Frenkel pairs, nearly all in halides, and a like calculation of neutral oxygen vacancies was 0.8 eV off."}, "notes": ["Charges from +3 to −3 were calculated, in a supercell of 56 atoms whose images lie 12.9 Å apart. There, at one mean-value k-point, away from Γ, VASP relaxed 47 defect structures with PBEsol, and then, with r²SCAN+rVV10, the best at each charge that the defect held. A relaxation stops, often at its first step in the second functional, once it is predicted to gain under 4 meV more in the first or 8 meV in the second, and that gain is counted. One that runs out of steps may have up to 50 meV left. The size correction (after Kumagai and Oba) uses a static permittivity of 8.7 to 11.7 by axis. Of two sites it is on the one that is lowest at a charge of −3, by 0.29 eV in PBEsol. Its other charges were started only there, and on another site its levels may differ.", "At a charge of −1 or above, the vacancy's holes can bond the anions around it in many ways. So further starting structures brought those anions together, or moved one towards the empty site. The most promising new structures, if any, were also relaxed in r²SCAN+rVV10, and count where it finds them clearly lower. A still lower one isn't ruled out.", "The remaining notes are on the crystal's structure and ground state.", "The gap in r²SCAN+rVV10 is typically 20 to 30% too narrow, by our tests."], "caution": "Some of these results are doubtful; see the notes after them.", "values": {"host_band_gap_eV": 2.55, "stable_charges": [1, -1, -2, -3], "further_charges_may_be_stable": true, "transition_levels": [{"charges": "+1/-1", "above_valence_band_eV": 1.11, "below_conduction_band_eV": 1.44}, {"charges": "-1/-2", "above_valence_band_eV": null, "below_conduction_band_eV": null}, {"charges": "-2/-3", "above_valence_band_eV": 1.84, "below_conduction_band_eV": 0.71, "kind": "hole localised at the defect"}], "formation_energy_with_fermi_level_at_valence_band_top_eV": {"+1": 1.11, "0": 2.37, "-1": 3.34, "-2": 4.76, "-3": 6.61}, "formation_energy_with_fermi_level_in_mid_gap_eV": 2.06, "growth_for_these_energies": {"favours_the_defect": "most", "chemical_potentials_from_elements_at_0_K_eV": {"In": -1.83}, "in_equilibrium_with": ["elemental Se", "solid SrSe from the Materials Project"]}, "opposite_growth": {"chemical_potentials_from_elements_at_0_K_eV": {"In": -0.26}, "in_equilibrium_with": ["solid SrSe from the Materials Project", "solid InSe from the Materials Project"], "adds_to_formation_energy_eV": 1.57}, "unpaired_electrons": {"+1": 0, "-1": 0, "-2": 1, "-3": 0}, "capture_of_a_carrier": {"charge_before": 1, "captures": "electron", "zero_phonon_line_eV": 1.29, "relaxation_energy_eV": 1.01, "mean_phonon_energy_meV": null, "huang_rhys_factor": null, "classical_barrier_to_nonradiative_capture_eV": null, "emission_peak_if_radiative_eV": null, "emission_width_at_300_K_eV": null}}, "structure": {"origin_choice": 2, "cell": {"a": 13.551, "b": 21.907, "c": 21.977}, "sites": [["Sr", "8a", 0.125, 0.125, 0.125], ["Sr", "8b", 0.125, 0.125, 0.625], ["Sr", "16f", 0.125, 0.3722, 0.125], ["In", "32h", 0.0883, 0.0001, 0.9458], ["In", "32h", 0.1248, 0.2506, 0.4888], ["Se", "32h", 0.0014, 0.0901, 0.4999], ["Se", "32h", 0.0012, 0.3409, 0.2498], ["Se", "32h", 0.0094, 0.0014, 0.1577], ["Se", "32h", 0.0178, 0.2514, 0.5889]], "relaxed_in": "r²SCAN+rVV10", "starting_structure": "a calculated one from the Materials Project"}, "ground_state": {"method": "r²SCAN+rVV10", "program": "our DFT code", "energy_above_hull_meV_per_atom": 0, "magnetic_order": "none"}, "notes_on_the_results": {"notes": ["Aligned by the mean electrostatic potential, HSE06's valence-band top lies 0.26 eV below r²SCAN+rVV10's, and its conduction-band bottom 0.16 eV above r²SCAN+rVV10's, whose gap is 2.13 eV with the supercell's settings. Unless it is said below, a deep level stays put while those edges move, so its depth changes by that edge's shift.", "The level (+1/−1) takes more than one electron at once (negative U), and there the charge 0 lies 0.15 eV higher. The level (−1/−2) isn't settled, since if the localised hole comes out too deep, it comes out too near the valence band. The crossing (−1/−3) doesn't depend on that, and lies 1.64 eV above the valence-band top. At the level (−2/−3) the hole is localised on a single Se (one with 1 In and 2 Sr neighbours). Its energy is taken from the orbital that it empties, in the distorted cell with that orbital filled, since r²SCAN would spread it out, and moves with the valence-band top from r²SCAN to HSE06.", "At a charge of −3, its 4 nearest Se (at first 2.55 to 2.63 Å away) move by up to 0.4 Å outwards and 0.1 Å inwards. At a charge of −1, one Se atom nearby moves 1.3 Å towards the site, and then has 1 Se at 2.39 Å and 1 In at 2.73 Å. At a charge of +1, one Se atom nearby moves 2.5 Å, into the empty site, and then has 2 Se at 2.38 Å. At a charge of −2 the defect has the localised hole. 72% of its orbital is on one Se. The Se's bond to In, of 2.52 Å, lengthens by 0.09 Å, and its 2 bonds to Sr, of 3.14 Å, lengthen by between 0.14 and 0.21 Å.", "At a charge of +1 the defect can capture an electron from the conduction-band bottom, which frees 1.29 eV. The atoms then rearrange, by 27.8 amu^½ Å in mass-weighted distance, and give 1.01 eV to phonons, so the emission peaks at 0.28 eV. Of that relaxation, 0.10 eV is the correction for the cell's size, mostly for the ions' polarisation beyond it. The motion and its forces are only those within the cell. An atom moves by 1.5 Å or more, so that distance is too long if a like site lies nearer. By the forces that set off that motion, the phonons' mean energy is 12 meV, and so the Huang–Rhys factor is 84. That makes the band 0.26 eV wide at half its height in the cold, and 0.54 eV at 300 K. The two states' parabolas cross 0.02 eV up, which is the classical barrier to capture without light. Any error in HSE06's gap passes into these energies. This capture is at the level (+1/0), 1.26 eV above the valence-band top and 1.29 eV below the conduction-band bottom. That isn't among the levels above, since the state at a charge of 0 misses being stable by 0.15 eV where it comes nearest. In that state, with one unpaired electron and 84% of the atoms' spin on three Se, one Se atom nearby moves 1.9 Å towards the site, and then has 1 Se at 2.39 Å and 1 In at 2.71 Å. One pair of parabolas doesn't describe so long a move, so the phonons' energy, the Huang–Rhys factor and the barrier can't be trusted. By these energies so much of what the capture frees goes to phonons that it would hardly give light, so its peak and width are only for information. In our tests in GaN, this method's emission peaks were 0.15 to 0.9 eV too low.", "These further numbers aren't settled. A state at a charge of +2 isn't counted, since this method can't put a further, loosely held hole on the same footing as the trapped first one. If it is counted, then by r²SCAN+rVV10's own states, at +3, +2, +1, 0, −1, −2 and −3, without the trapped one, (+2/+1) lies 0.32 eV above the valence-band top.", "With the Fermi level at the valence-band top, Se on In's site and a distant vacancy of Se together cost 0.6 eV less, so there this vacancy may turn into such a pair.", "These numbers aren't settled, and are only for information. Counted from the valence-band top, the runs put the level (−1/−2) at 1.43 eV.", "With the Fermi level less than 0.35 eV below the conduction-band bottom its energy is below zero, so it would form until it had pushed the Fermi level back.", "The size correction reaches 2.0 eV, so the energy at a charge of −3 is less sure. The charge −2 is stable by only 0.21 eV, which is within this method's error, so it may not be stable at all. Only the nearest neighbours are listed, so longer bonds may be left out. HSE06 often makes so wide a gap too narrow, by a few tenths of an eV or, in the widest, by over 2 eV, so levels may lie further from one edge or both than is given, and one just inside the true gap may be missed. The edges' error also passes into the formation energies of charged states, and of those with a shallow or localised carrier."]}, "run_times": {"this_property": ["Our DFT code, r²SCAN single point, 2 runs (56 atoms): 53 s (2×2×2 k-mesh) and 74 s (3×3×3 k-mesh) on 4 vCPUs (Intel Xeon 6975P-C).", "Our DFT code, r²SCAN single point with band energies, 3 runs (56 atoms): from 82 s (3×3×3 k-mesh, bands at 4 k-points) to 6.0 min (2×2×2 k-mesh, bands at 12 k-points) on 4 vCPUs, summing to 11 min.", "Our DFT code, HSE06 single point with band energies (56 atoms, 4 k-points, bands at 2 k-points): 10 min on 32 vCPUs (AMD EPYC).", "Our DFT code, r²SCAN DFPT Γ-point phonons, permittivity and Born charges with their ground state (56 atoms, 16 k-points, further k-points of its own for the field's response): 14 min on 16 vCPUs (AMD EPYC).", "pydefect, finite-size charge corrections, 64 runs: 2 to 3 s each on 4 vCPUs, summing to 2.2 min.", "Its runs, timed or not, include those on the perfect crystal, and any on an element, but not those behind its hull of competing phases."]}}